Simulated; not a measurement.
{"formula": "Bi12SiO20", "space_group": "I23", "property": "the elastic constants, and the bulk, shear and Young's moduli", "method": {"name": "small strains, starting from the crystal as relaxed in revPBE", "program": "our DFT code", "run_in": "revPBE", "as_run": ["Our DFT code strained the relaxed crystal, in revPBE."], "in_general": "The cell is strained slightly along each independent direction, its atoms are relaxed, and the elastic constants are read from the stresses, in the ground state's own method and magnetic order. The moduli are Hill's means for a dense polycrystal at 0 K. They say how a perfect crystal gives at first, and nothing of when it yields or breaks. Our DFT code, VASP or ABINIT gives the forces and stresses, and our own scripts fit the constants to them. Outside our DFT code they also relax the atoms, and they correct VASP's stress for its cutoff."}, "notes": ["Our DFT code strained the relaxed crystal, in revPBE."], "caution": "Some of these results are doubtful; see the notes after them.", "structure": {"cell": {"a": 10.406}, "sites": [["Bi", "24f", 0.018, 0.1783, 0.3166], ["Si", "2a", 0, 0, 0], ["O", "8c", 0.1975, 0.1975, 0.1975], ["O", "8c", 0.4069, 0.4069, 0.4069], ["O", "24f", 0.0126, 0.3677, 0.7456]], "relaxed_in": "revPBE", "starting_structure": "a measured one from the Crystallography Open Database"}, "values": {"bulk_modulus_in_GPa": 40, "shear_modulus_in_GPa": 14, "Young's_modulus_in_GPa": 38}, "notes_on_the_results": {"notes": ["Elastic constants in GPa (atoms relaxed under strains of about 1%): C₁₁ = 81.7, C₁₂ = 18.7, C₄₄ = 7.9.", "A polycrystal, by Hill's mean: bulk modulus 39.7 GPa, shear modulus 14.3 GPa, Young's modulus 38.4 GPa, Poisson's ratio 0.34. The crystal is so anisotropic that the mean is only a rough guide, since Reuss's and Voigt's bounds put the shear modulus between 11.3 and 17.4 GPa."]}, "run_times": {"this_calculation": ["Our DFT code, revPBE relaxation in a fixed cell for the elastic constants, 3 runs (33 atoms, 32 k-points): from 11 s (1 step) to 4.0 min (15 steps) on 16 vCPUs, summing to 5.6 min."]}}